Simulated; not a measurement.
{"formula": "V2NiRh3", "space_group": "Cmmm", "property": "magnetic ground state among collinear orders", "method": {"name": "r²SCAN", "program": "dft", "known_error": "On metals of V to Ni other than oxides and halides in our tests, it told rightly whether a magnet has a net moment or is an antiferromagnet in 82 of 96, made strong magnets' net moments 14% too large on average, and gave moments to 13 of 22 that have no magnetic order. Its competing phases and elements may have used any of our builds. Put on one zero, their energies agreed within 0.13 meV per atom in nine of ten, but about one magnetic run in fifty ended in another state."}, "notes": ["The moments are spins alone, and a site's is that within a sphere whose radius is about 0.4 of its atom's shortest bond.", "A label such as Rh1 counts that element's sites, in the structure's order.", "The polarisation is averaged over about 0.1 eV.", "Moments that are too large can reverse the polarisation's sign, as they do in iron.", "In our tests r²SCAN made most magnetic metals' net moments too large, a few by over half. A weak moment can be several times too large, and even a large one may not be real."], "caution": "Some of these results are doubtful; see the notes after them.", "values": {"magnetic_order": "ferrimagnetic", "kind_of_order_is_decided_in_this_method": true, "net_moment_μB_per_formula_unit": 1.25, "magnetisation_T": 0.19, "site_moments_μB": {"V": 0.82, "Ni": -0.3, "Rh1": -0.16, "Rh2": -0.08}, "spin_polarisation_at_fermi_level_percent": 49, "list_of_orders": [{"order": "the ground state's order (spins opposed in all of the Ni–V pairs at 2.65 Å, none of the V–V pairs at 2.78 Å, none at 3.57 Å and none at 3.69 Å)", "energy_meV_per_magnetic_atom": 0}, {"order": "spins opposed in none of the V–V pairs at 2.78 Å, all at 3.57 Å and none at 3.69 Å (no moment on Ni)", "energy_meV_per_magnetic_atom": 7.7}, {"order": "spins opposed in none of the V–V pairs at 2.78 Å, none at 3.57 Å and all at 3.69 Å (no moment on Ni)", "energy_meV_per_magnetic_atom": 9.7}]}, "structure": {"cell": {"a": 3.816, "b": 11.431, "c": 3.57}, "sites": [["V", "4i", 0, 0.3386, 0], ["Ni", "2a", 0, 0, 0], ["Rh", "2c", 0.5, 0, 0.5], ["Rh", "4j", 0, 0.1662, 0.5]], "relaxed_in": "r²SCAN", "starting_structure": "a calculated one from the Alexandria database"}, "ground_state": {"method": "r²SCAN", "program": "dft", "energy_above_hull_meV_per_atom": 5}, "notes_on_the_results": {"notes": ["By their coarse meshes of k-points, the list's energies can be several meV off.", "This is the lowest state found from 15 collinear starts. The list's distances and energies, per V, are from rougher runs with fewer k-points, on the structure relaxed from parallel spins. Some spins of a parallel start turned over by themselves, so there is no relaxed parallel state to compare with. The list leaves out further states, from +32 up."]}}